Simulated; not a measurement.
{"material": "amorphous C₈₃Si₁₇ at 2.318 g/cm³", "family": "covalent amorphous films", "design": {"base": "C", "second": "Si", "second_percent": 17, "third": null, "third_percent": 0, "fourth": null, "fourth_percent": 0, "packing": 77}, "nominal_atomic_percent": {"C": 83.0, "Si": 17.0}, "method": "Learned potentials (NEPs) cooled 6 melts of about 100 atoms (starting temperature 4200 to 4400 K) at 150 K/ps, at the design's density. Of several coolings of each, the amorphous one of lowest energy was annealed by the learned potential PET-MAD. The amorphous ones were 3 from NEP89. r²SCAN+rVV10 then relaxed each glass's atoms at 0 K. Springs hindered gas molecules from forming while it was hot, and where there is Si they also hinder any O from bonding to C or H. The density is an input. So fast a quench leaves far more dangling bonds than a real film has, and the composition may really crystallise or unmix. VASP then calculated the cells in r²SCAN+rVV10 at one k-point, without spin. A learned potential proposes how the ions follow a strain or a field, and directions in which it slides are pinned. That can leave one cell's modulus a fifth too high. The moduli are Voigt's averages, an upper bound. Neighbours are counted within 0.4 Å of the sum of their covalent radii but not across four-membered rings, and their means are over the atoms other than hydrogen. The mean bond length averages each kind of bond's median, and leaves out bonds to hydrogen. The formation energy is from the elements' crystals and molecules, with no correction. The electrons' responses are plain r²SCAN's. The spectrum is of independent electrons on a finer mesh, with the empty bands raised by HSE06's shift. The index is at 633 nm, from ε∞ in a finite field, with that spectrum's dispersion.", "check_against_measurements": {"summary": "Against measurements on deposited films, at their measured densities, this method's mean error, and its root-mean-square error in a change, were: Young's modulus 15% high and 31% (9 cases, and 4 with no value); index 31% high and 76% (10 cases, and 7 with no value); dielectric constant κ 4% low and 23% (13 cases, and 1 with no value). Over amorphous materials of all sorts, they were 1% high and 2% for 50 bond lengths, and 1% high and 13% for 53 coordination numbers. The index did no better than predicting no change. No formation energy or thermal conductivity was compared.", "properties": {"Young's modulus": {"bar": "missed, with an error in a change of 31%, against a bar of 22% and 143% for predicting no change", "least_change_taken_as_resolved": "37%"}, "dielectric constant κ": {"bar": "missed, with an error in a change of 23%, against a bar of 15% and 40% for predicting no change", "least_change_taken_as_resolved": "27%"}, "mean bond length": {"bar": "missed, with an error in a change of 2.7% among films, against a bar of 2% and 22% for predicting no change", "least_change_taken_as_resolved": "4%"}, "mean coordination number": {"bar": "missed, with an error in a change of 13% (15% among films), against a bar of 10% and 69% for predicting no change", "least_change_taken_as_resolved": "17%"}}, "failed": {"refractive index": "an error in a change of 76%, against a bar of 3.5% and 18% for predicting no change"}}, "density_g_per_cm3": {"mean": 2.318, "standard_error": 0.0, "cells": 3}, "youngs_modulus_gpa": {"mean": 223.526, "standard_error": 6.882, "cells": 3}, "mean_coordination": {"mean": 3.253, "standard_error": 0.037, "cells": 3}, "mean_bond_length_angstrom": {"mean": 1.635, "standard_error": 0.002, "cells": 3}, "formation_energy_ev_per_atom": {"mean": 0.55, "standard_error": 0.012, "cells": 3}, "pressure_gpa": {"mean": -4.113, "standard_error": 1.039, "cells": 3}, "neighbours": {"C": {"C": {"number": 2.602, "median_distance_angstrom": 1.443}, "Si": {"number": 0.514, "median_distance_angstrom": 1.912}}, "Si": {"C": {"number": 2.51, "median_distance_angstrom": 1.912}, "Si": {"number": 1.412, "median_distance_angstrom": 2.381}}}, "notes_on_the_results": {"remarks": ["3 of the 6 melts ended with crystallites or stacked layers, and are left out.", "Cell 2 gave no response to a field. Its gap in r²SCAN is under 0.25 eV, which is too narrow for a finite field.", "Cell 4 gave no response to a field. Its gap in r²SCAN is under 0.25 eV, which is too narrow for a finite field.", "HSE06's highest filled and lowest empty levels at Γ, which may be a defect's, lie 0.36, 0.37 eV apart in the cells. It puts the six levels on each side of the gap 0.40 eV further apart, on average, than r²SCAN does."]}, "run_times": ["melt and quenches on learned NEPs in LAMMPS, and an anneal on PET-MAD-S 1.6, 6 runs (100 atoms): 4,067 to 4,321 s each on 4 vCPUs (AMD EPYC, Intel Xeon).", "r²SCAN+rVV10 relaxation in VASP, 3 runs (100 atoms): 319 to 425 s each on 16 vCPUs (AMD EPYC, Intel Xeon).", "a step, with no result, 2 runs: 29 to 31 s each on 16 vCPUs (Intel Xeon).", "r²SCAN+rVV10 elastic constants in VASP, 3 runs (100 atoms): 480 to 974 s each on 16 vCPUs (AMD EPYC, Intel Xeon).", "HSE06 levels in VASP, 2 runs (100 atoms): 63 to 77 s each on 16 vCPUs (AMD EPYC, Intel Xeon).", "r²SCAN optical spectrum in VASP, 2 runs (100 atoms): 191 to 491 s each on 16 vCPUs (Intel Xeon)."]}